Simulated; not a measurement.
{"formula": "Ba4Mn3HfO12", "space_group": "R-3m", "property": "dielectric response", "method": {"name": "r²SCAN+U (U = 1.7 eV on Mn) finite displacements for the vibrations and the Born charges, by forces and Berry phases, and HSE06 perturbation theory for the electronic permittivity, at 0 K, in its magnetic order", "program": "dft", "known_error": "In our tests of this method on magnetic insulators in which HSE06 gave a value, most of them with a U, the electronic permittivity was typically 5% from the measured one (12 crystals, whose mean errors reached 10%), and the static one typically 7% (15, many measured at room temperature, whose mean errors reached 21%)."}, "notes": ["Perturbation theory here doesn't take r²SCAN with spin, so the electronic permittivity is HSE06's, on the same structure.", "The indices and the reflectance, at normal incidence, hold well below the gap and above the vibrations, and the polarisability is by Clausius and Mossotti's relation. A single permittivity is a mean over directions, and the single index and the reflectance follow from the mean electronic permittivity. The principal indices are listed lowest first, and the birefringence is their spread.", "Tensors have x along a and y in the plane of a and b, and a Born tensor is that of the atom at its site's listed position, with a row for each direction of the field. An element's sites are numbered in the structure's order.", "The listed frequencies are harmonic, at Γ and transverse, with each degenerate set given once. Stability away from Γ wasn't calculated.", "The values leave out spin–orbit coupling.", "The remaining notes are on the crystal's structure and ground state.", "In our tests on oxides, the gap in r²SCAN with a U missed measured ones by 0.5 eV on average, and was about as often too wide as too narrow.", "r²SCAN+U can choose the wrong magnetic order, or give one to a crystal that really has none."], "values": {"static_permittivity": 21.5, "electronic_permittivity": 4.84, "ionic_permittivity": 16.7, "refractive_index": 2.2, "principal_refractive_indices": [2.128, 2.128, 2.339], "birefringence": 0.21, "reflectance_below_the_gap": 0.141, "electronic_polarisability_Å3_per_formula_unit": 35.8, "static_permittivity_tensor": [[18.3, 0, 0], [0, 18.3, 0], [0, 0, 28.1]], "electronic_permittivity_tensor": [[4.53, 0, 0], [0, 4.53, 0], [0, 0, 5.47]], "born_charges_e": [{"site": "Ba1", "mean": 2.95, "tensor": [[2.99, 0, 0], [0, 2.99, 0], [0, 0, 2.86]]}, {"site": "Ba2", "mean": 2.85, "tensor": [[3.05, 0, 0], [0, 3.05, 0], [0, 0, 2.46]]}, {"site": "Mn1", "mean": 3.23, "tensor": [[1.91, 0, 0], [0, 1.91, 0], [0, 0, 5.85]]}, {"site": "Mn2", "mean": 4.14, "tensor": [[3.56, 0, 0], [0, 3.56, 0], [0, 0, 5.29]]}, {"site": "Hf", "mean": 6.9, "tensor": [[6.76, 0, 0], [0, 6.76, 0], [0, 0, 7.18]]}, {"site": "O1", "mean": -2.16, "tensor": [[-2.14, 0.47, -0.05], [0.47, -1.59, 0.03], [0.16, -0.09, -2.74]]}, {"site": "O2", "mean": -2.84, "tensor": [[-3.31, 0.92, -1.25], [0.92, -2.25, 0.72], [-1.57, 0.9, -2.97]]}], "infrared_active_frequencies_cm-1": [87, 92, 103, 140, 169, 198, 222, 294, 330, 331, 420, 426, 431, 469, 552, 567, 625, 696], "permittivity_that_each_adds": [0.1, 1.47, 1.36, 2.26, 2.08, 1.55, 2.7, 0.06, 0.37, 1.92, 0.03, 0.39, 0.1, 0.72, 0.87, 0.59, 0.09, 0.05], "other_optical_frequencies_cm-1": [93, 97, 98, 118, 145, 147, 221, 245, 245, 289, 294, 381, 396, 414, 433, 540, 580, 580, 651, 797], "highest_polar_longitudinal_frequency_cm-1": 745}, "structure": {"cell": {"a": 5.732, "c": 28.128}, "sites": [["Ba", "6c", 0, 0, 0.2145], ["Ba", "6c", 0, 0, 0.3708], ["Mn", "3a", 0, 0, 0], ["Mn", "6c", 0, 0, 0.0889], ["Hf", "3b", 0, 0, 0.5], ["O", "18h", 0.1466, 0.8534, 0.9568], ["O", "18h", 0.1614, 0.8386, 0.1247]], "relaxed_in": "r²SCAN+U (U = 1.7 eV on Mn)", "starting_structure": "a guess, made by putting other elements into another crystal's structure, and relaxing or resizing it with learned potentials"}, "ground_state": {"method": "r²SCAN+U", "program": "dft", "energy_above_hull_meV_per_atom": 0, "magnetic_order": "antiferromagnetic"}, "notes_on_the_results": {"notes": ["Of the 16.7 that the ions add to the mean permittivity, 2.70 comes from the vibration at 222 cm⁻¹ (kinetic energy 65% O and 32% Hf), 2.26 from that at 140 cm⁻¹ (59% Ba, 19% Hf and 14% O) and 2.08 from that at 169 cm⁻¹ (42% O, 32% Mn and 16% Ba). The lowest vibration that adds 0.1 or more is at 92 cm⁻¹ (84% Ba), and adds 1.47. The polar vibrations' mean frequency, weighted by what each adds and taken over inverse squares, is 164 cm⁻¹.", "The lowest optical vibration's kinetic energy is 75% Ba and 16% Hf, and the highest one's 96% O.", "The structure's symmetry forbids piezoelectricity.", "For comparison, the crystal was relaxed again and calculated wholly in PBEsol, with a U of 3.9 eV on Mn. Its volume there is 1.6% smaller. Its gap on the k-mesh is then 2.26 eV. That gives a mean electronic permittivity of 5.68 and a static one of 23.5, with the lowest vibration at 84 cm⁻¹. That relaxation, and any run in PBEsol with phonons or Berry phases, count in this record's times, but not in its values."]}, "run_times": {"this_property": ["r²SCAN+U finite-difference Γ-point phonons with their ground state (40 atoms, 49 k-points, spin-polarised): 18 min on 16 vCPUs (AMD EPYC).", "r²SCAN+U single point with Berry-phase polarisation, 17 runs (40 atoms, 5×5×5 k-mesh, spin-polarised): 33 s to 3.0 min each on 16 vCPUs (AMD EPYC), summing to 31 min.", "HSE06 single point (40 atoms, 16 k-points, spin-polarised): 75 s on 16 vCPUs (AMD EPYC).", "HSE06 DFPT permittivity and Born charges with their ground state (40 atoms, 16 k-points, further k-points of its own for the field's response, spin-polarised): 13 min on 32 vCPUs (AMD EPYC).", "PBEsol+U single point (40 atoms, 16 k-points, spin-polarised): 17 s on 4 vCPUs (AMD EPYC).", "PBEsol+U single point (40 atoms, 100 k-points, spin-polarised): 24 s on 16 vCPUs (AMD EPYC).", "PBEsol+U relaxation (40 atoms, 16 k-points, spin-polarised, 6 steps): 14 s on 16 vCPUs (AMD EPYC).", "PBEsol+U single point with band energies, 2 runs (40 atoms, 100 k-points, spin-polarised): 29 s (bands at 28 k-points) and 31 s (bands at 34 k-points) on 16 vCPUs (AMD EPYC).", "PBEsol+U DFPT Γ-point phonons, permittivity and Born charges with their ground state (40 atoms, 49 k-points, further k-points of its own for the field's response, spin-polarised): 8.2 min on 16 vCPUs (AMD EPYC).", "Together these used 23 vCPU-hours."]}}